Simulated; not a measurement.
{"formula": "C12H8Br2N4Ni", "space_group": "Fdd2", "property": "orbital make-up of the electronic states", "method": {"name": "r²SCAN+rVV10, with Löwdin's projections of the states", "program": "our DFT code", "known_error": "In our tests on 61 crystals, our DFT code and VASP agreed within 0.05 eV on a centre and 1 point on a share nine times in ten, but another choice of orbitals often changes a share by 10 to 60% of itself, and typically moves a centre by 0.1 eV, or by 0.3 for an early metal's d and 0.7 for a metal's p."}, "notes": ["Our DFT code projects the states on free atoms' orbitals, made orthogonal by Löwdin's method, and our own script averages over energy, so counts and shares are approximate.", "A shell's centre is the mean energy of the middle 80% of its filled states, over all its element's atoms, and its marks are the means around their 10% and 90% points. Its count includes its share of the bonds, so a formally empty shell has one too.", "Energies are from the valence-band top, and states are counted down to −12 eV. A shell may have gaps between its marks, so its centre is a mean and needn't be a level. Weight in a distant band can pull a mark far out, and the centre too.", "The shares of the highest filled and the lowest empty state are means over any states that are degenerate with them. Those within 0.3 eV can differ, since a flatter band nearby can outweigh that state.", "The rest of the states lies in shells that aren't named, such as most elements' outer s, or in no orbital, as between the atoms. Most metals' empty p shells aren't projected on, so their neighbours' counts and shares take in part of that weight.", "These states are calculated without spin–orbit coupling, which would split Br 4p.", "The remaining notes are on the crystal's structure and ground state.", "Without a U, the gap in r²SCAN+rVV10 of a compound with moments on an open d shell can be several times too narrow.", "r²SCAN+rVV10 can choose the wrong magnetic order, or give one to a crystal that really has none."], "caution": "Some of these results are doubtful; see the notes after them.", "structure": {"cell": {"a": 26.515, "b": 26.854, "c": 3.687}, "sites": [["Ni", "8a", 0, 0, 0], ["C", "16b", 0.0036, 0.1104, 0.0337], ["C", "16b", 0.0129, 0.3411, 0.6014], ["C", "16b", 0.0239, 0.1972, 0.1347], ["C", "16b", 0.0645, 0.332, 0.6448], ["C", "16b", 0.0777, 0.4192, 0.545], ["C", "16b", 0.0969, 0.3721, 0.6115], ["N", "16b", 0.0281, 0.428, 0.5119], ["N", "16b", 0.055, 0.2271, 0.1656], ["H", "16b", 0.0432, 0.102, 0.999], ["H", "16b", 0.0782, 0.2948, 0.7021], ["H", "16b", 0.1023, 0.4512, 0.5197], ["H", "16b", 0.1129, 0.1167, 0.3921], ["Br", "16b", 0.0627, 0.0232, 0.5086]], "relaxed_in": "r²SCAN+rVV10", "starting_structure": "a measured one from the Crystallography Open Database"}, "values": {"filled_shells": {"Ni 3d": {"electrons_per_atom": 8.4, "centre_eV": -1.93, "lower_mark_eV": -4.1, "upper_mark_eV": -0.6}, "C 2p": {"electrons_per_atom": 2.6, "centre_eV": -5.75, "lower_mark_eV": -10.0, "upper_mark_eV": -2.4}, "N 2p": {"electrons_per_atom": 3.4, "centre_eV": -4.37, "lower_mark_eV": -7.3, "upper_mark_eV": -2.5}, "H 1s": {"electrons_per_atom": 0.7, "centre_eV": -6.67, "lower_mark_eV": -10.3, "upper_mark_eV": -4.1}, "Br 4p": {"electrons_per_atom": 5.6, "centre_eV": -1.86, "lower_mark_eV": -3.7, "upper_mark_eV": -0.6}}, "shares_within_0.3_eV_of_the_valence_band_top_percent": {"Br 4p": 46, "Ni 3d": 29, "N 2p": 14, "C 2p": 3, "H 1s": 1, "the rest": 6}, "shares_within_0.3_eV_of_the_conduction_band_bottom_percent": {"C 2p": 42, "Ni 3d": 31, "N 2p": 14, "Br 4p": 9, "the rest": 3}, "shares_of_the_highest_filled_state_percent": {"Br 4p": 80, "Ni 3d": 18, "C 2p": 2}, "shares_of_the_lowest_empty_state_percent": {"Ni 3d": 75, "Br 4p": 18, "C 2p": 3, "the rest": 3}, "other_spins_edge_below_the_valence_band_top_eV": 0.5, "other_spins_edge_above_the_conduction_band_bottom_eV": 0.07, "top_and_bottom_have_opposite_spins": true}, "ground_state": {"method": "r²SCAN+rVV10", "program": "our DFT code", "energy_above_hull_meV_per_atom": 276, "magnetic_order": "ferromagnetic", "kind_of_order_is_decided_in_this_method": false}, "notes_on_the_results": {"notes": ["What a shell has below the lowest energy that is counted, as in the 2s bands of N, O and F, is left out, so its count can be short. That limit may run through a band here, so the marks and centres of C 2p and H 1s may depend on it.", "The remaining notes are on the crystal's structure and ground state.", "The crystal's relaxation began in space group Cc with 54 atoms in the primitive cell, and ended within 0.03 Å of the higher symmetry of space group Fdd2.", "The magnetic order is undecided, since the lowest states are too close to rank with confidence."]}, "run_times": {"this_property": ["Our DFT code, r²SCAN+rVV10 single point with density of states (54 atoms, 147 k-points, 1,125-point k-mesh for the density of states, spin-polarised): 20 min on 16 vCPUs (AMD EPYC)."]}}